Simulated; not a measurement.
{"formula": "YNbIr2Sb2", "space_group": "Pmn2_1", "property": "elastic stiffness", "method": {"name": "r²SCAN, from the stresses under strains of about 1% with the atoms relaxed, at 0 K", "program": "dft", "known_error": "In our tests of r²SCAN on semiconductors and insulators without moments, the bulk modulus was typically 6% from the measured one (167 crystals), and the shear modulus 4%, mostly too high (57)."}, "notes": ["The constants are the independent ones, in Voigt's notation, with x along a and y in the plane of a and b.", "The first three moduli are a polycrystal's, as Hill's means of Reuss's and Voigt's bounds, and they give the sound speeds and the Debye temperature. The hydrostatic bulk modulus is a single crystal's, in the limit of zero pressure. The minimum conductivity is Cahill's estimate of what vibrations alone would carry in the same solid fully disordered, at high temperature, and isn't the crystal's.", "An elastically stable crystal can still have unstable vibrations.", "The values leave out spin–orbit coupling."], "caution": "The crystal's structure or ground state is in some doubt; see the notes after the results.", "structure": {"cell": {"a": 4.496, "b": 9.027, "c": 6.358}, "sites": [["Y", "2a", 0, 0.1243, 0], ["Nb", "2a", 0, 0.6198, 0.0139], ["Ir", "2a", 0, 0.3901, 0.2745], ["Ir", "2a", 0, 0.8498, 0.2322], ["Sb", "2a", 0, 0.1281, 0.4955], ["Sb", "2a", 0, 0.6262, 0.5212]], "relaxed_in": "r²SCAN", "starting_structure": "a calculated one from the Open Quantum Materials Database"}, "values": {"bulk_modulus_GPa": 142, "shear_modulus_GPa": 67.1, "young_modulus_GPa": 174, "poisson_ratio": 0.3, "elastically_stable": true, "elastic_constants_GPa": {"C11": 243, "C12": 96.1, "C13": 101, "C22": 220, "C23": 92.7, "C33": 238, "C44": 64.0, "C55": 69.3, "C66": 65.1}, "density_g_per_cm3": 10.4, "hydrostatic_bulk_modulus_GPa": 142, "bulk_modulus_bounds_GPa": [142, 142], "shear_modulus_bounds_GPa": [67.0, 67.1], "universal_anisotropy_index": 0.01, "bulk_over_shear_modulus": 2.12, "young_moduli_along_x_y_z_GPa": [183, 168, 181], "linear_compressibilities_along_x_y_z_per_TPa": [2.12, 2.67, 2.26], "longitudinal_sound_speed_km_per_s": 4.71, "transverse_sound_speed_km_per_s": 2.54, "mean_sound_speed_km_per_s": 2.83, "debye_temperature_K": 303, "minimum_lattice_thermal_conductivity_W_per_m_K": 0.7}, "ground_state": {"method": "r²SCAN", "program": "dft", "energy_above_hull_meV_per_atom": 0, "magnetic_order": "none"}, "notes_on_the_results": {"notes": ["The remaining notes are on the crystal's structure and ground state.", "Without spin–orbit coupling, a narrow gap in r²SCAN of a compound of Sb, Te, Hg or Tl can be too wide as well as too narrow."]}, "run_times": {"this_property": ["r²SCAN relaxation in a fixed cell for the elastic constants, 7 runs (12 atoms, 210 k-points): from 23 s (3 steps) to 51 s (5 steps) on 16 vCPUs (AMD EPYC), summing to 4.5 min."]}}